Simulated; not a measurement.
{"formula": "Ca3Ag2F8", "space_group": "P2/m", "property": "Bader charges", "method": {"name": "r²SCAN, with Bader's analysis of the density", "program": "our DFT code", "known_error": "In our tests on over 100 crystals, our DFT code's and VASP's mean charges of an element differed by 0.01 e in the median, and by about 0.3 e at most, in perchlorates, where our DFT code's match a calculation with all the electrons."}, "notes": ["A Bader charge is not an oxidation state: in a salt it's usually smaller, and in an alloy it also counts how the atoms share the space.", "Our own script averages the atoms' charges, and gives any maximum of the density on a bond between two like atoms of a non-metal or metalloid to those atoms.", "The remaining notes are on the crystal's structure and ground state.", "r²SCAN puts Cu's and Ag's filled d levels too high, so such a compound's gap is typically 1 to 2 eV too narrow, and can close."], "caution": "The crystal's structure or ground state is in some doubt; see the notes after the results.", "values": {"mean_charges_e": {"Ag": 0.74, "Ca": 1.68, "F": -0.82}, "mean_basin_volumes_Å3": {"Ag": 21.9, "Ca": 11.9, "F": 15.7}}, "structure": {"cell": {"a": 6.743, "b": 3.617, "c": 11.989, "beta": 126.42}, "sites": [["Ag", "2m", 0.2427, 0, 0.6221], ["Ca", "1a", 0, 0, 0], ["Ca", "2n", 0.2108, 0.5, 0.3151], ["F", "2m", 0.0171, 0, 0.3229], ["F", "2m", 0.313, 0, 0.2316], ["F", "2n", 0.0833, 0.5, 0.9201], ["F", "2n", 0.3637, 0.5, 0.5464]], "relaxed_in": "r²SCAN", "starting_structure": "a calculated one from the Alexandria database"}, "ground_state": {"method": "r²SCAN", "program": "our DFT code", "energy_above_hull_meV_per_atom": 106, "magnetic_order": "none"}, "notes_on_the_results": {"notes": ["The basins leave out 13% of the cell, where the density is under 0.001 electrons per bohr³.", "The remaining notes are on the crystal's structure and ground state.", "The crystal's relaxation moved far from the starting structure."]}, "run_times": {"this_property": ["Our DFT code, r²SCAN single point with Bader charges (13 atoms, 168 k-points): 28 s on 4 vCPUs (AMD EPYC)."]}}